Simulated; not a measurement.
{"formula": "SrMg3TiN4", "space_group": "I4_1/a", "property": "point defect", "of": {"defect": "C on N's site", "site": ["N", "16f", 0.0758, 0.0759, 0.6864]}, "method": {"name": "DD-RSH-CAM supercell at one k-point, with the atoms held where r²SCAN left them after a search in PBEsol, and corrected for its size", "program": "VASP 6.6.1, with our DFT code for the band gap and the permittivities, and pydefect 0.10.1 for the correction", "known_error": "Four deep acceptors' levels were 0.4 to 1.2 eV deeper than measured."}, "notes": ["VASP then ran DD-RSH-CAM on four of the defect's structures and on the perfect cell, with the atoms held. Those are the states that were stable in r²SCAN or might become so, and the hybrid hasn't tested any other charge. The valence-band top is the perfect cell's highest level, moved by r²SCAN's step from its k-point to the true top, and the gap of 4.1 eV is DD-RSH-CAM's by our DFT code. DD-RSH-CAM's share of exact exchange falls from 100% at short range to 19% at long range, which is the inverse of the crystal's electronic permittivity, and is half way between at 0.4 Å. Where a band edge is made of d levels whose shell isn't full, DD-RSH-CAM's gap can be far too wide: by 1 to 3 eV in the monoxides from MnO to NiO (Liu et al., 2020, J. Phys.: Condens. Matter 32, 015502). In our tests it is 0.7 eV too wide in TiO₂, whose shell is empty, and in LiCoO₂, whose cobalt has no moment, it is 6.5 eV where HSE06 gives 4.2.", "Each charge's spin was chosen at a k-point that splits degenerate levels, and in PBEsol unless another came close there, so a higher one may be the true one. Only the nearest neighbours are listed, so longer bonds may be left out.", "The remaining notes are on the crystal's structure and ground state.", "The gap in r²SCAN is typically 20 to 30% too narrow, by our tests."], "structure": {"origin_choice": 2, "cell": {"a": 11.845, "c": 13.731}, "sites": [["Sr", "16f", 0.2446, 0.0042, 0.3155], ["Mg", "16f", 0.0158, 0.4021, 0.8177], ["Mg", "16f", 0.023, 0.4083, 0.5596], ["Mg", "16f", 0.0237, 0.4078, 0.0626], ["Ti", "16f", 0.0273, 0.4205, 0.31], ["N", "16f", 0.0631, 0.0862, 0.4276], ["N", "16f", 0.0657, 0.0787, 0.1943], ["N", "16f", 0.0758, 0.0759, 0.6864], ["N", "16f", 0.0848, 0.0837, 0.9422]], "relaxed_in": "r²SCAN", "starting_structure": "a guess, made by putting other elements into another crystal's structure, and relaxing or resizing it with learned potentials"}, "values": {"host_band_gap_eV": 4.07, "stable_charges": [1, 0, -1], "transition_levels": [{"charges": "+1/0", "above_valence_band_eV": 1.08, "below_conduction_band_eV": 2.99}, {"charges": "0/-1", "above_valence_band_eV": 1.82, "below_conduction_band_eV": 2.25}]}, "ground_state": {"method": "r²SCAN", "program": "our DFT code", "energy_above_hull_meV_per_atom": 0, "magnetic_order": "none"}, "notes_on_the_results": {"notes": ["Charges from +1 to −1 were calculated, in a supercell of 72 atoms whose images lie 10.8 Å apart. There, at one mean-value k-point, away from Γ, VASP relaxed eleven defect structures with PBEsol, and then, with r²SCAN, the best at each charge that the defect held. A relaxation stops, often at its first step in the second functional, once it is predicted to gain under 4 meV more in the first or 8 meV in the second, and that gain is counted. One that runs out of steps may have up to 50 meV left. The size correction (after Kumagai and Oba) uses a static permittivity of 15 to 22 by axis. Of three sites it is on the one that is lowest at a charge of −1, by 0.05 and 0.18 eV in PBEsol. Its other charges were started only there, and on another site its levels may differ. Of the four sites that N has, only three were calculated.", "As the Fermi level rises through the gap, the defect's charge goes from +1 to 0, then −1. (+1/0) lies 1.08 eV above the valence-band top and 2.99 eV below the conduction-band bottom. (0/−1) lies 1.82 eV above the valence-band top and 2.25 eV below the conduction-band bottom.", "Counting from the valence-band top, the study from r²SCAN's energies, in HSE06's gap of 3.6 eV, has (+1/0) at 0.73 eV; (0/−1) at 1.46 eV. That puts (+1/0) 2.86 eV and (0/−1) 2.14 eV below HSE06's conduction-band bottom.", "At a charge of −1, it has 1 Ti at 1.96 Å, 3 Mg at 2.09 to 2.15 Å and 1 Sr at 2.74 Å, where N had 1 Ti at 1.93 Å, 3 Mg at 2.04 to 2.12 Å and 1 Sr at 2.81 Å. At a charge of 0, with one unpaired electron and 51% of the atoms' spin on one C, it has 1 Ti at 2.03 Å and 3 Mg at 2.12 to 2.18 Å, where N had 1 Ti at 1.93 Å and 3 Mg at 2.04 to 2.12 Å. At a charge of +1, with two unpaired electrons and 48% of the atoms' spin on one C, it has 1 Ti at 2.09 Å, 3 Mg at 2.16 to 2.24 Å and 1 Sr at 2.89 Å, where N had 1 Ti at 1.93 Å, 3 Mg at 2.04 to 2.12 Å and 1 Sr at 2.81 Å."]}, "run_times": {"this_property": ["Our DFT code, r²SCAN DFPT permittivity and Born charges with their ground state (72 atoms, 16 k-points, further k-points of its own for the field's response): 98 s on 16 vCPUs (Intel Xeon).", "Our DFT code, RPA@r²SCAN dielectric matrix at one q-point with its ground state (72 atoms, 1 k-point, 4,018 empty bands, 100 eV screening cutoff): 14 min on 16 vCPUs (Intel Xeon).", "Our DFT code, DD-RSH-CAM single point (72 atoms, 2×2×2 k-mesh): 4.6 min on 32 vCPUs (Intel Xeon).", "Our DFT code, DD-RSH-CAM's screened stand-in single point with band energies (72 atoms, 2×2×2 k-mesh, bands at 2 k-points): 8.8 min on 32 vCPUs (Intel Xeon).", "Our DFT code, r²SCAN single point (72 atoms, 16 k-points): 14 s on 16 vCPUs (Intel Xeon).", "Our DFT code, HSE06 single point with band energies (72 atoms, 2×2×2 k-mesh, bands at 2 k-points): 4.5 min on 32 vCPUs (Intel Xeon).", "Our DFT code, r²SCAN single point with band energies (72 atoms, 3×3×3 k-mesh, bands at 4 k-points): 13 s on 16 vCPUs (AMD EPYC).", "Our DFT code, r²SCAN DFPT Γ-point phonons, permittivity and Born charges with their ground state (72 atoms, 16 k-points, further k-points of its own for the field's response): 10 min on 16 vCPUs (Intel Xeon).", "pydefect, finite-size charge corrections, 19 runs: 2 to 3 s each on 4 vCPUs, summing to 41 s.", "Its runs, timed or not, include those on the perfect crystal, and the semilocal search for the defect's structures."]}}